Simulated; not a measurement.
{"material": "amorphous Ni₄₂W₃₅B₁₅P₈", "nominal_atomic_percent": {"B": 15.0, "Ni": 42.0, "P": 8.0, "W": 35.0}, "how_its_cells_were_made": "The learned potential PET-MAD-S 1.6 cooled 6 melts of about 100 atoms (starting temperature 4200 to 4400 K) at 120 K/ps, with its pressure corrected to DFT's, to 45% of their starting temperature, and then to 300 K in a few ps. VASP, in r²SCAN at one k-point, without spin, then relaxed each glass's atoms and volume at 0 K. So fast a quench leaves more disorder than a real glass has, and the composition may really crystallise or unmix.", "cell": "Number 2 of 6. One cell's values scatter about the glass's.", "atoms_in_the_cell": {"B": 16, "Ni": 43, "P": 8, "W": 36}, "structure": {"method": "A learned potential's quench, relaxed in r²SCAN by VASP.", "cubic_cell_side_angstrom": 10.696, "positions_angstrom": {"B": [[9.72, 8.17, 3.52], [5.13, 4.79, 0.83], [10.08, 8.3, 9.38], [7.53, 10.29, 10.66], [0.32, 1.36, 0.26], [8.28, 5.32, 1.89], [4.99, 1.0, 7.34], [5.57, 6.75, 3.29], [2.22, 9.19, 4.13], [9.86, 4.18, 2.47], [7.81, 1.74, 5.89], [3.08, 2.42, 9.64], [10.68, 0.38, 6.11], [0.02, 1.0, 9.3], [4.39, 1.84, 0.14], [2.43, 4.3, 2.5]], "Ni": [[3.83, 2.71, 7.64], [6.46, 4.94, 2.62], [7.47, 8.72, 6.04], [5.19, 6.02, 9.72], [8.0, 3.72, 6.4], [4.31, 0.82, 9.16], [6.65, 8.36, 10.33], [4.02, 9.64, 4.7], [9.94, 6.33, 2.41], [2.2, 6.57, 8.28], [5.55, 2.76, 1.52], [0.25, 8.48, 1.78], [7.17, 0.54, 1.88], [6.6, 1.51, 10.39], [5.83, 7.81, 7.74], [9.61, 4.51, 0.59], [9.49, 1.15, 2.22], [1.74, 10.03, 5.93], [3.23, 4.23, 5.57], [4.16, 5.18, 2.67], [3.7, 1.19, 5.72], [8.46, 0.36, 8.98], [1.39, 7.54, 6.26], [2.96, 4.41, 9.16], [6.41, 4.62, 7.98], [7.33, 1.97, 3.92], [5.08, 3.39, 9.77], [3.27, 3.65, 0.76], [2.47, 0.51, 3.78], [1.08, 7.62, 3.83], [3.33, 1.27, 1.64], [8.63, 0.07, 6.62], [8.08, 3.14, 1.93], [6.23, 10.2, 8.62], [1.09, 0.42, 1.74], [6.98, 6.94, 1.53], [4.15, 9.78, 7.22], [3.6, 7.43, 3.71], [1.01, 2.83, 9.54], [9.62, 1.68, 4.87], [3.2, 2.85, 3.55], [10.12, 6.37, 5.05], [5.6, 7.9, 5.17]], "P": [[7.26, 6.46, 9.03], [2.26, 6.07, 4.81], [3.11, 6.34, 10.28], [9.96, 4.58, 6.22], [4.34, 4.78, 7.42], [5.35, 3.41, 3.64], [2.28, 8.83, 7.86], [0.6, 1.83, 3.4]], "W": [[9.97, 10.04, 0.05], [5.83, 9.04, 3.0], [10.4, 6.69, 7.9], [1.23, 4.18, 7.4], [3.89, 6.84, 6.46], [7.82, 7.05, 3.95], [0.06, 9.84, 8.05], [1.35, 8.15, 10.23], [5.9, 5.34, 5.24], [9.09, 6.94, 10.65], [8.38, 8.94, 1.77], [0.13, 10.09, 3.79], [2.18, 0.02, 10.27], [6.99, 2.09, 8.08], [5.15, 10.27, 0.61], [2.88, 9.3, 1.87], [9.08, 2.27, 10.42], [9.07, 4.44, 8.73], [6.16, 0.05, 5.74], [4.11, 8.64, 9.57], [9.87, 8.7, 5.75], [0.86, 3.16, 1.47], [1.49, 2.2, 5.61], [1.95, 1.1, 7.85], [0.77, 4.3, 4.04], [8.26, 8.64, 8.32], [9.9, 2.12, 7.55], [5.68, 2.73, 5.88], [8.19, 10.22, 4.05], [1.95, 6.28, 1.77], [5.07, 0.86, 3.42], [7.18, 4.48, 10.6], [8.0, 6.33, 6.61], [8.55, 4.48, 4.14], [0.83, 5.42, 10.25], [4.54, 7.33, 1.25]]}}, "density": {"method": "The volume that VASP's r²SCAN gave after the learned potential's quench.", "known_error": "Against 31 measured amorphous metals it was 3% high on average, and its root-mean-square error in a change was 9%.", "g_per_cm3": 13.0}, "resistivity": {"method": "Calculated by the Kubo–Greenwood formula, in r²SCAN without spin, by our plane-wave PAW DFT code, at 500 eV on a shifted 3×3×3 mesh. The formula's delta function is broadened to a half-width of 0.1 eV at 1/e of its height. The conductivity is averaged over the axes. The structure is VASP's relaxed one, with no thermal motion, so the temperature enters only by the Fermi function. Spin–orbit coupling, localisation beyond the cell, and a real sample's impurities, voids and surfaces are left out.", "known_error": "It narrowly missed our bar on 93 measured amorphous metals with under 40% of Mn, Fe and Co. It was about 10% low on average, and the root-mean-square error of the logarithm was 26% (32% among films), against 53% for one constant. By a split made afterwards, the 71 that are based on transition metals give 21% against 28%, with 83% of clearly different pairs in the right order, where our bar is 85%. All ten that measure over 300 µΩ cm came out at 0.4 to 0.7 of that. Only one of the 93 held nitrogen, and none was a boride or phosphide of an early transition metal.", "cautions": ["Some of these results are doubtful; see the notes after them."], "at_300_k_microohm_cm": 176.0, "at_other_broadenings_microohm_cm": {"0.05 eV": 178.0, "0.2 eV": 171.0, "0.4 eV": 163.0}, "notes_on_the_results": {"cautions": ["In this cell, the program found no broadening at which the conductivity is level at 300 K.", "Among the checked alloys that were calculated at 100 to 200 µΩ cm, one constant did as well as this method (22%), so a small difference from another such alloy may not be real."]}}, "density_of_states": {"method": "Our sums over the same levels, in r²SCAN without spin, by our plane-wave PAW DFT code, each broadened by exp(−x²/s²) with s = 0.15 eV, and counting both spins.", "known_error": "It wasn't checked against measurements. A measured Sommerfeld coefficient is larger than the bare one, by the electrons' coupling to vibrations and spins.", "at_the_fermi_level_per_ev_and_atom": 0.61}, "run_times": ["r²SCAN ground state and Kubo–Greenwood sums in our DFT code (103 atoms): 187 s on 16 vCPUs (AMD EPYC)."]}